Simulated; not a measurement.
{"formula": "Al2AmS4", "space_group": "Cccm", "property": "magnetic ordering temperature, exchange couplings and magnons", "method": {"name": "r²SCAN fit to collinear orders' energies, with a classical Monte Carlo", "program": "The DFT code and UppASD 6.0.2", "known_error": "Our tests had too few crystals with such spins to give its error."}, "notes": ["The couplings are from the energies of collinear orders, with the relaxed crystal held. 15 runs were made, in cells of up to 28 atoms. The k-meshes have 16 to 32 points.", "The Curie–Weiss temperature is much rougher than an ordering temperature, and can have the wrong sign where couplings compete.", "With the same couplings, quantum spins S would have mean-field and Curie–Weiss temperatures (S + 1)/S times as large as these classical ones.", "The remaining notes are on the crystal's structure and ground state.", "Nearly all the compounds of Am from which the hull is built are copies of like elements' compounds, so a missing competing phase is likelier than usual.", "A partly filled 5f shell has several states in r²SCAN, and a calculation can end in one that is up to 0.1 eV per atom above the lowest, with another gap and another ranking of the magnetic orders. In our tests against measurement, r²SCAN bound trivalent americium too weakly, by about 0.8 eV for each Am atom, and tetravalent by 0.4. So it can make americium divalent where it really isn't.", "The ground state's moments on americium are the spins alone, without the orbital moments that spin–orbit coupling brings. In trivalent americium, the usual kind, the orbital moment cancels the spin, so americium may really have no moment.", "r²SCAN puts the filled 5f levels of americium too high and the empty ones too low, so the real gap may be much wider than r²SCAN's.", "With spin–orbit coupling a gap in r²SCAN is usually too narrow, so it needn't be nearer the real one than the gap without.", "r²SCAN can choose the wrong magnetic order, or give one to a crystal that really has none."], "structure": {"cell": {"a": 5.946, "b": 10.348, "c": 10.392}, "sites": [["Al", "8l", 0.0011, 0.2609, 0], ["Am", "4a", 0, 0, 0.25], ["S", "8k", 0.25, 0.25, 0.1644], ["S", "8l", 0.2335, 0.914, 0]], "relaxed_in": "r²SCAN", "starting_structure": "a guess, made by putting other elements into another crystal's structure, with its cell estimated from like compounds, by learned potentials and a fit to DFT's volumes"}, "values": {"curie_temperature_K": null}, "ground_state": {"method": "r²SCAN", "program": "dft", "energy_above_hull_meV_per_atom": 0, "magnetic_order": "ferromagnetic"}, "notes_on_the_results": {"notes": ["Because of the f moments of Am, none of the figures below is given as a value.", "They are fitted to E = −Σ J e·e over pairs of unit vectors, so a positive J favours parallel spins. There are 6 couplings, out to 7.9 Å, which take in those of longer bonds. Of the couplings, 1 is too small to tell from none, and taken as none. The fit misses the energies by 0.02 meV per spin, where those energies span 5.8 meV per spin. The spins are Am 7.0 μB, by the orders' net moments. Spin–orbit coupling is left out, and the functional describes the f moments of Am badly, so what follows may be far from the truth.", "The chief couplings in meV, each with the first atom's number of such neighbours: Am–Am +1.23 (2 at 5.20 Å), +0.09 (2 at 5.95 Å), +0.79 (4 at 5.97 Å), +0.03 (4 at 7.90 Å), −0.02 (4 at 7.91 Å).", "All of one atom's couplings add up to: Am +5.86 meV.", "In the model this order is stable against every small turn, so no spiral, canting or other order lies lower.", "In a classical Monte Carlo (UppASD) it orders at 16 K, against 23 K in mean field. The Curie–Weiss temperature is +23 K for these classical spins.", "Magnons, by UppASD's linear spin-wave theory without anisotropy: their band is 3.3 meV wide, and the stiffness D of ħω = Dq² is 8.5 meV Å², the geometric mean of three principal values that run from 5.5 to 12. That is an exchange stiffness A of 0.15 pJ/m."]}, "run_times": {"this_property": ["r²SCAN single point, 7 runs (spin-polarised): from 56 s (14 atoms, 32 k-points) to 2.6 min (28 atoms, 16 k-points) on 4 vCPUs (Intel Xeon), summing to 14 min.", "r²SCAN single point, 8 runs (28 atoms, 16 k-points, spin-polarised): 9 to 51 s each on 16 vCPUs, summing to 3.0 min.", "UppASD, classical Heisenberg Monte Carlo temperature scan with the model's ground state and spin waves (2 spins and 16 couplings per cell, supercells of some thousands of spins): 17 s on 16 vCPUs (AMD EPYC).", "Together these used 1.8 vCPU-hours."]}}